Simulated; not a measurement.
{"formula": "BaSn2O3", "space_group": "Imma", "property": "refractive index and optical absorption", "method": {"name": "r²SCAN by independent particles, moved to HSE06's gap, without excitons, local fields, phonons or spin–orbit coupling", "program": "dft", "known_error": "In our tests on 54 crystals with direct gaps over 1.2 eV, it missed the refractive index measured below the gap by 3% on average, while Abbe numbers were about a quarter too high, and absorption near the edge was often only half the measured."}, "notes": ["The onsets share the error of HSE06's gap. In our tests on 31 oxides and halides of Zn, Cd, Ga, In, Ge, Sn or Sb, HSE06's gap was nearly always narrower than the measured one, by 0.55 eV on average."], "caution": "Some of these results are doubtful; see the notes after them.", "values": {"refractive_index_at_long_wavelengths": 2.32, "electronic_permittivity": 5.37, "refractive_index_at_589_nm": 2.51, "refractive_index_at_589_nm_by_polarisation": {"along a": 2.6, "along b": 2.65, "along c": 2.35}, "birefringence_at_long_wavelengths": 0.303, "birefringence_at_589_nm": 0.301, "abbe_number": null, "onset_of_direct_absorption_at_1_per_μm_eV": 1.46, "onset_above_band_gap_eV": 0.18, "onset_of_direct_absorption_at_10_per_μm_eV": 2.7, "direct_absorption_at_589_nm_per_μm": 6.9, "efficiency_of_an_ideal_solar_cell_0.5_μm_thick_by_direct_absorption_percent": 26.9}, "structure": {"cell": {"a": 6.203, "b": 8.119, "c": 10.253}, "sites": [["Ba", "4e", 0, 0.25, 0.0459], ["Sn", "8h", 0, 0.0013, 0.6543], ["O", "4e", 0, 0.25, 0.3143], ["O", "8f", 0.2789, 0, 0]], "relaxed_in": "r²SCAN", "starting_structure": "a calculated one from the Open Quantum Materials Database"}, "ground_state": {"method": "r²SCAN", "program": "dft", "energy_above_hull_meV_per_atom": 98, "magnetic_order": "none"}, "notes_on_the_results": {"notes": ["Every transition is moved up by 0.34 eV, which makes the least direct gap 1.45 eV, as in HSE06. The band gap in HSE06 is 1.27 eV, and without phonons nothing is absorbed between the two.", "The transition across r²SCAN's least direct gap, at Γ, is allowed: its Kane energy 2|p|²/m is 2.49 eV, as a mean over polarisations (7.5 along a, 0.00 along b and 0.00 along c).", "Some polarisation reaches 1 per μm at 1.45 eV, and at 2.38 eV all of them do, a spread of 0.93 eV. By axis, it is first reached at 1.45 eV along a, 2.06 eV along b and 2.38 eV along c.", "Up to 8 eV, the mean ε₂, smoothed, has a peak of 5.8 at 4.4 eV.", "Light of 589 nm lies above the direct gap, so the index there is the real part of a complex one, which we haven't tested and which can change fast with the wavelength. The mean index rises by 0.0505 from 656 to 486 nm, for an Abbe number of 29.9, which doesn't count, since the crystal absorbs at or near those wavelengths.", "Sunlight (AM1.5G) offers 36.5 mA/cm² above the band gap of 1.27 eV, of which a film 500 nm thick on a mirror, with no reflection at its front, absorbs 30.0 by direct transitions. With only the radiative loss of a perfect absorber with that gap, a film's efficiency would be 26.9%.", "The remaining notes are on the crystal's structure and ground state.", "Another structure of this formula, one from OQMD in space group C2/c, lies 15 meV per atom below the crystal.", "At its size, the gap in r²SCAN is typically 20 to 40% too narrow, by our tests, and can be under half the real one."]}, "run_times": {"this_property": ["HSE06 single point with band energies (12 atoms, 75 k-points, bands at 3 k-points): 27 s on 16 vCPUs (AMD EPYC).", "r²SCAN single point with independent-particle optics, 2 runs (12 atoms, 144 k-points): 18 s (1 k-point for the optics, 28 empty bands) and 7.7 min (60 empty bands) on 4 vCPUs (AMD EPYC).", "Together these used 39 vCPU-minutes."]}}